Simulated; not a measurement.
{"formula": "La2O3", "space_group": "P-3m1", "property": "point defect", "of": {"defect": "interstitial Au"}, "method": {"name": "HSE06 supercell at one k-point, with the atoms relaxed from where r²SCAN left them after a search in PBEsol, and corrected for its size, with r²SCAN's changes of energy in a larger supercell of 120 atoms", "program": "VASP 6.6.1, with our DFT code for the band gap and the permittivities, and pydefect 0.10.1 for the correction", "known_error": "Twelve levels of V to Ni in five semiconductors, none an oxide or halide, lay 0.2 eV too near the valence band on average and up to 0.75; those tests had no larger supercell, no relaxation in the hybrid and no 4d or 5d guest. This method failed a later check on impurities of many sorts, though it would have passed without the cases in Ge. It missed 11 of 52 measured levels, and we allowed at most a fifth. With each missed one put at a band edge, it was off by 17% of the gap on average, and a guess of mid-gap by 24%. That leaves out 54 more, which it hadn't settled or hadn't been run for. Of the 33 in hosts other than Ge it missed 2, and was off by 9%, against that guess's 24%."}, "notes": ["Charges from +3 to −1 were calculated, in a supercell of 60 atoms whose images lie 10.0 Å apart. There, at one mean-value k-point, away from Γ, VASP relaxed 15 defect structures with PBEsol, and then, with r²SCAN, the best at each charge that the defect held. A relaxation stops, often at its first step in the second functional, once it is predicted to gain under 4 meV more in the first or 8 meV in the second, and that gain is counted. One that runs out of steps may have up to 50 meV left. The size correction (after Kumagai and Oba) uses a static permittivity of 26 to 27 by axis.", "Where Au has a partly filled d or f shell, its levels are less sure, since its starting structures and spins come from semilocal functionals, and a hybrid too can misplace such a shell. Much of the conduction-band bottom lies on La, whose 4f levels r²SCAN misplaces, so the defect's levels are less sure than usual.", "No charge more positive than +3 was calculated, though it may reach one, so a level may be missing. Each charge's spin was chosen at a k-point that splits degenerate levels, and in PBEsol unless another came close there, so a higher one may be the true one. Only its likeliest places were calculated, so a lower one may have been missed. Only the nearest neighbours are listed, so longer bonds may be left out.", "Spin–orbit coupling is left out, though it is strong in the 5d shell of Au, so any level or spin that involves that shell is less sure.", "The remaining notes are on the crystal's structure and ground state.", "The gap in r²SCAN is typically 20 to 30% too narrow, by our tests."], "caution": "Some of these results are doubtful; see the notes after them.", "values": {"host_band_gap_eV": 5.28, "stable_charges": [3, 1, -1], "further_charges_may_be_stable": true, "transition_levels": [{"charges": "+3/+1", "above_valence_band_eV": 1.52, "below_conduction_band_eV": 3.76}, {"charges": "+1/-1", "above_valence_band_eV": 3.28, "below_conduction_band_eV": 2.0}]}, "structure": {"cell": {"a": 3.935, "c": 6.126}, "sites": [["La", "2d", "1/3", "2/3", 0.2461], ["O", "1a", 0, 0, 0], ["O", "2d", "1/3", "2/3", 0.6461]], "relaxed_in": "r²SCAN", "starting_structure": "a calculated one from the Materials Project"}, "ground_state": {"method": "r²SCAN", "program": "our DFT code", "energy_above_hull_meV_per_atom": 0, "magnetic_order": "none"}, "notes_on_the_results": {"notes": ["VASP then relaxed the perfect cell and five of the defect's structures in HSE06, on the same lattice. The perfect cell's atoms moved by up to 0.01 Å, which gained 0.01 eV, and the defect's structures were given the same moves beforehand. The valence-band top is the perfect cell's highest level, moved by r²SCAN's step from its k-point to the true top. The gap of 5.28 eV is HSE06's by our DFT code on r²SCAN's structure, less the 0.01 eV by which relaxing narrowed it at the cell's k-point.", "With r²SCAN, VASP also relaxed the states that are stable or nearly so in a larger supercell, of 120 atoms whose images lie 13.6 Å apart, and corrected them likewise. That changed their energies by −0.13 eV at +3, −0.15 eV at +2, −0.10 eV at +1, −0.11 eV at 0 and −0.16 eV at −1. HSE06 wasn't run in that cell, and its energies at those charges are given the same changes.", "As the Fermi level rises through the gap, the defect's charge goes from +3 to +1, then −1. (+3/+1) lies 1.52 eV above the valence-band top and 3.76 eV below the conduction-band bottom. It takes more than one electron at once, but there the charge +2 lies 0.00 eV higher, so near that a negative U isn't shown. (+1/−1) lies 3.28 eV above the valence-band top and 2.00 eV below the conduction-band bottom. It takes more than one electron at once (negative U), and there the charge 0 lies 0.21 eV higher.", "Counting from the valence-band top, the study from r²SCAN's energies, in HSE06's gap of 5.29 eV on r²SCAN's structure, has (+3/+2) at 1.39 eV; (+2/+1) at 1.62 eV; (+1/−1) at 3.16 eV.", "At a charge of +3, it has 4 O at 1.97 to 2.04 Å, and one La atom has moved 1.1 Å away from it. At a charge of +1, it has 6 O at 2.33 to 2.60 Å. At a charge of −1, it has 7 O at 2.62 to 3.09 Å and 6 La at 2.80 to 2.86 Å.", "The defect's own relaxation in HSE06 gained 0.04 eV at +3, 0.02 eV at +2, 0.01 eV at +1, 0.00 eV at 0 and 0.01 eV at −1.", "The following capture's numbers are only for information, and aren't settled, since one of its two states isn't counted as stable. At a charge of −1 the defect can capture a hole from the valence-band top, which frees 3.07 eV. The atoms then move, by 2.9 amu^½ Å in mass-weighted distance, and give 0.95 eV to phonons, so the emission peaks at 2.12 eV. Of that relaxation, 0.35 eV is the correction for the cell's size, mostly for the ions' polarisation beyond it. The motion and its forces are only those within the cell. By the forces that set off that motion, the phonons' mean energy is 58 meV, and so the Huang–Rhys factor is 16. That makes the band 0.55 eV wide at half its height in the cold, and 0.62 eV at 300 K. The two states' parabolas cross 1.2 eV up, which is the classical barrier to capture without light. Any error in HSE06's gap passes into these energies. This capture is at the level (0/−1), 3.07 eV above the valence-band top and 2.21 eV below the conduction-band bottom. That isn't among the levels above, since the state at a charge of 0 misses being stable by 0.21 eV where it comes nearest. In that state, with one unpaired electron and 37% of the atoms' spin on one Au, it has 6 O at 2.51 to 2.63 Å and 6 La at 2.85 to 2.92 Å.", "HSE06 often makes so wide a gap too narrow, by a few tenths of an eV or, in the widest, by over 2 eV, so levels may lie further from one edge or both than is given, and one just inside the true gap may be missed.", "The functionals r²SCAN, HSE06 and DD-RSH-CAM agree that this defect can turn positive (a donor level) or negative (an acceptor level), but not on its charges: in r²SCAN it is stable at a charge of +3, +2, +1 and −1; in HSE06 and DD-RSH-CAM at +3, +1 and −1. A level counts here however deep it is, and needn't dope the crystal. Further charges may be stable in each. Of the levels that can be compared, (+1/−1) differs most: r²SCAN, HSE06 and DD-RSH-CAM put it 60%, 62% and 65% of the way up their gaps, and differ by 5% of the gap. These results aren't independent: each hybrid starts from r²SCAN's structures and spins and tries no other charge, and r²SCAN takes HSE06's band edges."]}, "run_times": {"this_property": ["Our DFT code, r²SCAN single point (5 atoms, 144 k-points): 5 s on 4 vCPUs (AMD EPYC).", "Our DFT code, HSE06 single point with band energies (5 atoms, 75 k-points, bands at 7 k-points): 27 s on 16 vCPUs (AMD EPYC).", "Our DFT code, r²SCAN single point with band energies (5 atoms, 288 k-points, bands at 4 k-points): 5 s on 4 vCPUs (AMD EPYC).", "Our DFT code, r²SCAN DFPT Γ-point phonons, permittivity and Born charges with their ground state (5 atoms, 144 k-points, further k-points of its own for the field's response): 17 s on 4 vCPUs (AMD EPYC).", "pydefect, finite-size charge corrections, 26 runs: 2 to 4 s each on 4 vCPUs, summing to 77 s.", "Its runs, timed or not, include those on the perfect crystal, and the semilocal search for the defect's structures."]}}